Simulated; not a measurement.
{"formula": "HfZr2", "space_group": "Pnma", "property": "orbital make-up of the electronic states", "method": {"name": "r²SCAN, with Löwdin's projections of the states", "program": "our DFT code", "known_error": "In our tests on 61 crystals, our DFT code and VASP agreed within 0.05 eV on a centre and 1 point on a share nine times in ten, but another choice of orbitals often changes a share by 10 to 60% of itself, and typically moves a centre by 0.1 eV, or by 0.3 for an early metal's d and 0.7 for a metal's p."}, "notes": ["Our DFT code projects the states on free atoms' orbitals, made orthogonal by Löwdin's method, and our own script averages over energy, so counts and shares are approximate.", "A shell's centre is the mean energy of the middle 80% of its filled states, over all its element's atoms, and its marks are the means around their 10% and 90% points. Its count includes its share of the bonds, so a formally empty shell has one too.", "Energies are from the Fermi level, and states are counted down to −17 eV. A shell may have gaps between its marks, so its centre is a mean and needn't be a level. Weight in a distant band can pull a mark far out, and the centre too.", "Densities of states are of both spins, and are converged to about 5%, except beside narrow peaks and in dips. Those at the Fermi level are averaged over about 0.1 eV, so beside a steep edge they take in its tail.", "The rest of the states lies in shells that aren't named, such as most elements' outer s, or in no orbital, as between the atoms. Most metals' empty p shells aren't projected on, so their neighbours' counts and shares take in part of that weight.", "These states are calculated without spin–orbit coupling, which would split Hf 5d."], "structure": {"cell": {"a": 5.602, "b": 5.114, "c": 9.683}, "sites": [["Hf", "4c", 0.1701, 0.25, 0.1681], ["Zr", "4c", 0.1606, 0.25, 0.8331], ["Zr", "4c", 0.1679, 0.25, 0.4985]], "relaxed_in": "r²SCAN", "starting_structure": "a calculated one from the Alexandria database"}, "values": {"filled_shells": {"Hf 5d": {"electrons_per_atom": 3.0, "centre_eV": -1.62, "lower_mark_eV": -3.0, "upper_mark_eV": -0.5}, "Zr 4d": {"electrons_per_atom": 3.1, "centre_eV": -1.62, "lower_mark_eV": -3.1, "upper_mark_eV": -0.5}}, "states_at_the_fermi_level_per_eV_per_atom": 0.71, "mean_states_per_eV_per_atom_in_ranges_from_the_fermi_level": {"−1.5 to 0 eV": 1.11, "−0.3 to 0 eV": 0.63, "0 to 0.3 eV": 1.16, "0 to 1.5 eV": 1.52}, "shares_at_the_fermi_level_percent": {"Zr 4d": 61, "Hf 5d": 28, "the rest": 12}, "states_at_the_fermi_level_per_eV_per_atom_of_its_element": {"Hf 5d": 0.59, "Zr 4d": 0.65}}, "ground_state": {"method": "r²SCAN", "program": "our DFT code", "energy_above_hull_meV_per_atom": 40, "magnetic_order": "none"}, "notes_on_the_results": {"notes": ["Within 1.5 eV of the Fermi level the density of states, per eV and atom and averaged over about 0.1 eV, is highest (1.74) at the upper end of that range. Within 1.5 eV of the Fermi level it is lowest (0.54) at −0.40 eV.", "The remaining notes are on the crystal's structure and ground state.", "The crystal lies 40 meV per atom above another structure of this formula, one from OQMD in space group P6/mmm."]}, "run_times": {"this_property": ["Our DFT code, r²SCAN single point with density of states (12 atoms, 196 k-points, 1,092-point k-mesh for the density of states): 77 s on 16 vCPUs (Intel Xeon)."]}}